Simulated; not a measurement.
{"formula": "Ba2ZnBiAs", "space_group": "P2_1/m", "property": "electric field gradients and quadrupole couplings", "method": {"name": "r²SCAN+rVV10", "program": "dft", "known_error": "In our tests on 74 crystals, 83 quadrupole couplings of various elements lay typically 10% from the measured ones, and within 25% four times in five, though small ones can be far off."}, "notes": ["The gradients are for atoms at rest. Vzz is the tensor's principal value of largest size. A coupling is the size of eQVzz/h, for the isotope's tabulated quadrupole moment Q (Stone, IAEA, INDC(NDS)-0833, 2021, and for Bi arXiv:2503.19488). A site's number counts its element's sites in the structure's order. The gradients are calculated with harder PAW data than usual, which can change the gradients at elements other than Bi by about a tenth.", "Spin–orbit coupling is left out, which can move the gradients at and beside Bi. In our tests it moved some heavy elements' by next to nothing, and Bi's in Bi₂Se₃ by over half.", "The remaining notes are on the crystal's structure and ground state.", "Without spin–orbit coupling, the gap in r²SCAN+rVV10 of a compound of Pb, Bi or Po can be far wider than the real one, as it is in PbTe and Bi₂Te₃.", "With spin–orbit coupling a gap in r²SCAN+rVV10 is usually too narrow, so it needn't be nearer the real one than the gap without."], "caution": "Some of these results are doubtful; see the notes after them.", "structure": {"cell": {"a": 7.86, "b": 4.691, "c": 10.046, "beta": 106.4}, "sites": [["Ba", "2e", 0.1993, 0.25, 0.3982], ["Ba", "2e", 0.2369, 0.25, 0.9682], ["Zn", "2e", 0.5179, 0.25, 0.7378], ["Bi", "2e", 0.6798, 0.25, 0.3036], ["As", "2e", 0.8286, 0.25, 0.8261]], "relaxed_in": "r²SCAN+rVV10", "starting_structure": "a calculated one from the Alexandria database"}, "values": {"sites": {"Ba1": {"Vzz_1e21_V_per_m2": 11.2, "asymmetry": 0.02, "isotope": "137Ba", "quadrupole_coupling_size_MHz": 64.1, "highest_NQR_line_MHz": 32.1}, "Ba2": {"Vzz_1e21_V_per_m2": 5.4, "asymmetry": 0.17, "isotope": "137Ba", "quadrupole_coupling_size_MHz": 30.8, "highest_NQR_line_MHz": 15.5}, "Zn": {"Vzz_1e21_V_per_m2": 11.0, "asymmetry": 0.6, "isotope": "67Zn", "quadrupole_coupling_size_MHz": 32.3, "highest_NQR_line_MHz": 9.13}, "Bi": {"Vzz_1e21_V_per_m2": 25.6, "asymmetry": 1.0, "isotope": "209Bi", "quadrupole_coupling_size_MHz": 261, "highest_NQR_line_MHz": 39.8}, "As": {"Vzz_1e21_V_per_m2": 9.18, "asymmetry": 0.93, "isotope": "75As", "quadrupole_coupling_size_MHz": 69.0, "highest_NQR_line_MHz": 39.2}}}, "ground_state": {"method": "r²SCAN+rVV10", "program": "dft", "energy_above_hull_meV_per_atom": 26, "magnetic_order": "none"}, "notes_on_the_results": {"notes": ["By Löwdin's projections, Bi's p orbital along the axis of Vzz holds 1.32 electrons, and the two across it 1.40 each on average. These counts move charge from anions to cations, so they compare only between sites with like neighbours, and to about 0.03 electron. In our tests an imbalance of under 0.2 electron followed the gradient poorly.", "Where the asymmetry is near 1, Vzz's sign and axis say little."]}, "run_times": {"this_property": ["r²SCAN+rVV10 single point with electric field gradients (10 atoms, 120 k-points, 800 eV cutoff): 39 s on 16 vCPUs (AMD EPYC).", "r²SCAN+rVV10 single point (10 atoms, 120 k-points): 14 s on 16 vCPUs (AMD EPYC).", "Together these used 14 vCPU-minutes."]}}